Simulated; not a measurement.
{"formula": "AgAu6Zn5", "space_group": "Cmmm", "property": "Mössbauer parameters", "of": {"nucleus": "197Au"}, "method": {"name": "r²SCAN", "program": "dft", "known_error": "Those of linear gold(I) were 11 to 38% too small, and those of square-planar gold(III) up to 1.9 mm/s off, most of all where the measured one is near zero."}, "notes": ["Spin–orbit coupling is left out, which can move the gradients at and beside Au. In our tests it moved some heavy elements' by next to nothing, and Bi's in Bi₂Se₃ by over half."], "caution": "Some of these results are doubtful; see the notes after them.", "structure": {"cell": {"a": 4.439, "b": 13.466, "c": 6.407}, "sites": [["Ag", "2a", 0, 0, 0], ["Au", "4l", 0, 0.5, 0.2694], ["Au", "8n", 0, 0.1752, 0.2498], ["Zn", "2d", 0, 0, 0.5], ["Zn", "4i", 0, 0.3435, 0], ["Zn", "4j", 0, 0.3339, 0.5]], "relaxed_in": "r²SCAN", "starting_structure": "a calculated one from the Alexandria database"}, "values": {"sites": {"Au1": {"isomer_shift_mm_per_s": null, "quadrupole_splitting_mm_per_s": 0.67, "Vzz_1e21_V_per_m2": 5.7, "asymmetry": 0.8, "Vzz_axis": "along b"}, "Au2": {"isomer_shift_mm_per_s": null, "quadrupole_splitting_mm_per_s": 0.53, "Vzz_1e21_V_per_m2": 4.67, "asymmetry": 0.61, "Vzz_axis": "at 80° to its shortest bond (to Zn)"}}}, "ground_state": {"method": "r²SCAN", "program": "dft", "energy_above_hull_meV_per_atom": 13, "magnetic_order": "none"}, "notes_on_the_results": {"notes": ["The parameters are for atoms at rest. Velocities are for the γ ray of 77.3 keV. The splitting has the sign of eQVzz, for the ground level's tabulated quadrupole moment Q of +547 mb (Stone, IAEA, INDC(NDS)-0833, 2021). A site's number counts its element's sites in the structure's order.", "At Au1 the isomer shift comes out as +1.99 mm/s.", "At Au1, a coarser mesh of k-points changes the quadrupole splitting by 0.08 mm/s.", "At Au2 the isomer shift comes out as +1.79 mm/s.", "At Au2, a coarser mesh of k-points changes the quadrupole splitting by 0.12 mm/s.", "By Löwdin's projections in the DFT code, Au1's d orbitals hold 9.79 electrons, and dxy + dx²−y² − (dxz + dyz)/2 − dz² is 0.00, with z along the axis of Vzz; Au2's d orbitals hold 9.79 electrons, and dxy + dx²−y² − (dxz + dyz)/2 − dz² is −0.01, with z along the axis of Vzz. These counts move charge from anions to cations, so they compare only between sites with like neighbours, and to about 0.03 electron. A positive imbalance makes Vzz more positive, but uneven p orbitals, which aren't counted, often outweigh it.", "The isomer shift is against a source in Pt, from the density at the nucleus by a straight line that is fitted to the measured shifts of 12 sites. It misses those by nearly a fifth of their range, so the shift isn't given as a value.", "The remaining notes are on the crystal's structure and ground state.", "The crystal's relaxation began in space group C2/m with 12 atoms in the primitive cell, and ended within 0.03 Å of the higher symmetry of space group Cmmm."]}, "run_times": {"this_property": ["r²SCAN single point with electric field gradients (12 atoms, 960 k-points): 34 s on 16 vCPUs (Intel Xeon).", "r²SCAN single point with electric field gradients on a coarser k-mesh as a check (12 atoms, 480 k-points): 1.7 min on 4 vCPUs (Intel Xeon).", "r²SCAN single point (12 atoms, 480 k-points): 32 s on 16 vCPUs (AMD EPYC).", "Together these used 24 vCPU-minutes."]}}